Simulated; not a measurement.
{"formula": "Nb2Co5GaB2", "space_group": "P4/mbm", "property": "relaxed structure and formation energy", "method": {"name": "r²SCAN", "program": "dft", "known_error": "On magnetic metals in our tests, it missed measured formation enthalpies by 0.08 eV per atom and volumes by 2% on average. Its competing phases and elements may have used any of our builds. Put on one zero, their energies agreed within 0.13 meV per atom in nine of ten, but about one magnetic run in fifty ended in another state."}, "notes": ["A learned potential took the relaxation's first steps, and DFT finished it. No distortion of lower symmetry was looked for, except any that an order of spins or orbitals brings, so the crystal may be unstable against one.", "The hull is built from a list of measured and predicted phases of these elements, in the same method. Most of those were relaxed by a learned potential and then loosely by DFT, which in a few left the potential's cell as it was.", "In our tests the cohesive energies of 22 transition metals missed by 0.4 eV per atom on average, and a compound carries its elements' errors in proportion.", "The states at the Fermi level are averaged over about 0.1 eV.", "A label such as Co1 counts that element's sites, in the structure's order.", "Our list of phases has no other structure of this formula, so none was compared.", "r²SCAN puts the magnetic metals Cr, Fe and Co too low in energy beside many of their compounds, so one that has been made can seem unstable, most of all where that element is among its competing phases. In our tests, the formation energies of CoSb, Co₂P, Zr₂Co, HfCo₂, FeGe, FeSi and Cr₃Si lay about 0.1 to 0.2 eV per atom above measured ones, but those of Pt's alloys with Cr or Fe (CrPt₃, FePt, FePt₃ and Fe₃Pt) lay about as far below.", "r²SCAN can give a metal moments that are too large, or that the real one lacks, and can choose the wrong order."], "caution": "Some of these results are doubtful; see the notes after them.", "structure": {"cell": {"a": 8.73, "c": 2.878}, "sites": [["Nb", "4g", 0.178, 0.678, 0], ["Co", "2c", 0, 0.5, 0.5], ["Co", "8j", 0.0665, 0.2216, 0.5], ["Ga", "2a", 0, 0, 0], ["B", "4g", 0.3797, 0.8797, 0]], "relaxed_in": "r²SCAN", "before_relaxation": {"source": "a calculated one from the Alexandria database", "space_group": "P4/mbm", "cell": {"a": 8.72, "c": 2.917}, "sites": [["Nb", "4g", 0.1769, 0.6769, 0], ["Co", "2c", 0, 0.5, 0.5], ["Co", "8j", 0.0675, 0.2216, 0.5], ["Ga", "2a", 0, 0, 0], ["B", "4g", 0.38, 0.88, 0]]}}, "values": {"formation_energy_eV_per_atom": -0.363, "energy_above_hull_meV_per_atom": 24, "cohesive_energy_eV_per_atom": 5.53, "band_gap_eV": 0.0, "states_at_fermi_level_per_eV_per_atom": 0.56, "unenhanced_sommerfeld_coefficient_mJ_per_K2_per_mol_of_atoms": 1.33, "density_g_per_cm3": 8.66, "volume_Å3_per_atom": 10.97, "magnetic_order": "ferromagnetic", "kind_of_order_is_decided_in_this_method": false, "net_moment_μB_per_formula_unit": 4.18, "dimensions_of_bonding": 3, "is_polar": false, "nearest_neighbours_Å": {"Co–B": 2.05, "Co–Ga": 2.48, "Nb–B": 2.49}, "neighbours": {"Nb": "3 B (1 at 2.49 and 2 at 2.65 Å), 10 Co (2 at 2.63, 4 at 2.68 and 4 at 2.72 Å) and 2 Nb at 2.88 Å", "Co1": "4 B at 2.07 Å, 4 Co at 2.50 Å and 4 Nb at 2.63 Å", "Co2": "2 B at 2.05 Å (89° apart), 2 Ga at 2.48 Å, 2 Co at 2.50 and 2.62 Å and 4 Nb (2 at 2.68 and 2 at 2.72 Å)", "Ga": "8 Co at 2.48 Å and 2 Ga at 2.88 Å", "B": "6 Co (4 at 2.05 and 2 at 2.07 Å) and 3 Nb (1 at 2.49 and 2 at 2.65 Å)"}, "shortest_distances_of_other_pairs_Å": {"Nb–Ga": 3.21}, "lowest_mixture_of_other_formulas": [{"formula": "NbCoB2", "space_group": "Pnma", "share_of_atoms": 0.4, "formation_energy_eV_per_atom": -0.622, "structure_is_from": "our own calculations"}, {"formula": "Co2NbGa", "space_group": "Fm-3m", "share_of_atoms": 0.4, "formation_energy_eV_per_atom": -0.344, "structure_is_from": "the Materials Project"}, {"formula": "Co", "share_of_atoms": 0.2}], "energy_above_that_mixture_meV_per_atom": 24}, "notes_on_the_results": {"notes": ["The formation energy is relative to bcc Nb, ferromagnetic fcc Co (lower in r²SCAN than its usual form), α-Ga and α-rhombohedral B.", "The magnetic order is undecided, since the lowest states are too close to rank with confidence."]}, "run_times": {"relaxation_and_ground_state": ["The learned potential PET-OMat, first guess at the structure, which DFT may not use (20 atoms): 7 s on 4 vCPUs (AMD EPYC).", "r²SCAN single point, 4 runs (20 atoms): from 16 s (144 k-points, light settings) to 45 s (144 k-points, spin-polarised, light settings) on 4 vCPUs (AMD EPYC), summing to 1.8 min.", "r²SCAN single point, 78 runs (spin-polarised): from 11 s to 78 s (both of those: 20 atoms, 144 k-points, light settings) on 16 vCPUs, summing to 38 min.", "r²SCAN relaxation, 4 runs (spin-polarised, 5 steps): from 25 s to 70 s (both of those: 20 atoms, 162 k-points) on 16 vCPUs, summing to 3.7 min.", "r²SCAN single point (20 atoms, 144 k-points, spin-polarised, light settings): 1.9 min on 16 vCPUs (AMD EPYC).", "r²SCAN single point with band energies (20 atoms, 384 k-points, bands at 125 k-points, spin-polarised): 40 s on 16 vCPUs (AMD EPYC).", "Together these used 12 vCPU-hours."]}}